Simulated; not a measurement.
{"formula": "ZrCo2", "space_group": "R3m", "property": "relaxed structure and ground state", "method": {"name": "PBE0", "program": "dft", "in_general": "The crystal is relaxed with density functional theory in a plane-wave PAW code, using PBE0, a hybrid functional with a quarter of exact exchange, with spin. DFT starts from a learned potential's guess (PET-MAD or PET-OMat) where that lies near the starting structure, and from the starting structure too where the guess goes far. A few collinear magnetic orders are tried wherever a moment survives, and the relaxation keeps the starting symmetry unless such an order lowers it. All this is at 0 K, for perfectly ordered crystals, without zero-point energy, spin–orbit coupling, a Hubbard U or long-range dispersion forces. Here r²SCAN relaxes each crystal first and searches its magnetic orders. PBE0 then relaxes it again on a coarser k-mesh, and its energy is corrected to the usual mesh by the change that r²SCAN shows between the two. In HSE06, where we tested it, that leaves an error of about 2 meV per atom in an insulator, and up to 20 in a metal. Where both functionals give a crystal no moments and a gap of over 0.15 eV, and r²SCAN shows that the coarser mesh displaces its structure, that is corrected in the same way.", "caveats": ["In a magnetic alloy or element, PBE0 has several states of the d orbitals, and one of lower symmetry may lie below this one. In our tests in HSE06 one did in four of eight such metals, by 0.04 to 0.21 eV per atom.", "The hcp Co that was compared keeps the crystal's symmetry. In our tests in HSE06, a state of its d orbitals with lower symmetry lay up to 0.11 eV per atom below that, though still above fcc Co."]}, "notes": ["In a magnetic alloy or element, PBE0 has several states of the d orbitals, and one of lower symmetry may lie below this one. In our tests in HSE06 one did in four of eight such metals, by 0.04 to 0.21 eV per atom.", "PBE0 began from r²SCAN's result, and ran on a coarser k-mesh. Its energy is corrected to the usual mesh by the change that r²SCAN shows between the two, which in a metal leaves it uncertain by 5 to 20 meV per atom.", "The hcp Co that was compared keeps the crystal's symmetry. In our tests in HSE06, a state of its d orbitals with lower symmetry lay up to 0.11 eV per atom below that, though still above fcc Co."], "values": {"volume_Å3_per_atom": 15.27, "density_g_per_cm3": 7.58, "formation_energy_eV_per_atom": -0.172, "band_gap_eV": 0.0, "magnetic_order": "antiferromagnetic", "net_spin_moment_μB_per_formula_unit": 0.0, "largest_atomic_spin_moment_μB": 2.04}, "structure": {"cell": {"a": 4.837, "c": 13.559}, "sites": [["Zr", "3a", 0, 0, 0], ["Zr", "3a", 0, 0, 0.2281], ["Co", "3a", 0, 0, 0.6096], ["Co", "9b", 0.1685, 0.8315, 0.4446]], "relaxed_in": "PBE0", "starting_structure": "a measured one from the Crystallography Open Database", "before_relaxation": {"space_group": "Fd-3m", "origin_choice": 2, "cell": {"a": 6.933}, "sites": [["Zr", "8a", 0.125, 0.125, 0.125], ["Co", "16d", 0.5, 0.5, 0.5]]}}, "measured": ["The calculation began from the structure of COD 1532069 (Journal of Alloys and Compounds 356, 69, 2003)."], "notes_on_the_results": {"notes": ["Relaxed ZrCo₂: space group R3m, 6 atoms in the primitive cell, 15.27 Å³ per atom, 7.58 g/cm³", "The crystal began in space group Fd-3m with 6 atoms in the primitive cell, and lost some of that symmetry.", "Neighbours: Zr1 has 12 Co (6 at 2.85, 3 at 2.90 and 3 at 3.31 Å) and 4 Zr (1 at 3.09 and 3 at 3.14 Å). Zr2 has 12 Co (3 at 2.87, 6 at 2.89 and 3 at 3.26 Å) and 4 Zr (1 at 3.09 and 3 at 3.14 Å). Co1 has 6 Co (3 at 2.65 and 3 at 2.67 Å) and 6 Zr (3 at 2.87 and 3 at 2.90 Å) [icosahedron]. Co2 has 6 Co at 2.39 to 2.67 Å and 6 Zr (4 at 2.85 to 2.89 and 2 at 3.26 to 3.31 Å) [icosahedron].", "Formation energy: −0.172 eV per atom, from hcp Zr (space group P6_3/mmc) and ferromagnetic fcc Co (space group Fm-3m; PBE0 puts this form 130 meV per atom lower than hcp Co).", "Magnetism: antiferromagnetic, with no net moment. Spins are parallel out to 2.45 Å, and opposed in all of the Co1–Co2 pairs at 2.65 Å and in none at 2.67 Å. The spins form (001) layers 2.3 Å apart, two up and two down. The moments within atomic spheres, whose radii are about 0.4 of each atom's shortest bond and so grow with it, are Zr2 0.18 and −0.22; Zr1 ±0.56; Co2 ±2.04; Co1 ±1.94 μB. r²SCAN puts a state with other moments lower, but this is the lowest that PBE0 reached. In r²SCAN itself, the best order with opposed spins lies 47 meV per Co above parallel spins.", "r²SCAN had relaxed the crystal to 13.96 Å³ per atom.", "Band gap (PBE0): none, so it is a metal."]}, "run_times": {"this_calculation": ["r²SCAN single point, 14 runs: from 4 s (6 atoms, 7×7×7 k-mesh, light settings) to 30 s (12 atoms, 256 k-points, spin-polarised, light settings) on 4 vCPUs, summing to 2.7 min.", "r²SCAN single point, 2 runs (12 atoms, 500 k-points, spin-polarised): 16 to 24 s each on 16 vCPUs (AMD EPYC).", "r²SCAN relaxation (6 atoms, 8×8×8 k-mesh, spin-polarised, 5 steps): 13 s on 4 vCPUs (AMD EPYC).", "r²SCAN relaxation, 3 runs (spin-polarised): from 11 s (6 atoms, 432 k-points, 2 steps) to 44 s (12 atoms, 256 k-points, 8 steps) on 16 vCPUs, summing to 82 s.", "r²SCAN single point (6 atoms, 7×7×7 k-mesh, spin-polarised, light settings): 6 s on 4 vCPUs (AMD EPYC).", "PBE0 single point, 6 runs (spin-polarised): from 68 s (6 atoms, 128 k-points) to 27 min (12 atoms, 64 k-points) on 16 vCPUs, summing to 39 min.", "PBE0 relaxation, 3 runs (spin-polarised): from 4.0 min (6 atoms, 128 k-points, 4 steps) to 40 min (12 atoms, 64 k-points, 9 steps) on 16 vCPUs, summing to 53 min.", "Together these used 26 vCPU-hours."]}}